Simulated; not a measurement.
{"formula": "Zr3N4", "space_group": "I-43d", "property": "point defect", "of": {"defect": "P on N's site"}, "method": {"name": "r²SCAN supercell at one k-point, searched from several starting structures in PBEsol, corrected for its size, and set against HSE06's band edges", "program": "VASP 6.6.1, with our DFT code for the band edges and the permittivity, and pydefect 0.10.1 for the correction", "known_error": "This sort of defect wasn't checked systematically, but donors' levels deeper than 0.1 eV were 0.4 eV from measured ones on average, and anion vacancies' 0.6 eV; formation energies were 0.5 eV off for Schottky and Frenkel pairs, nearly all in halides, and a like calculation of neutral oxygen vacancies was 0.8 eV off."}, "notes": ["An electron that might trap itself beside it wasn't sought. Only the nearest neighbours are listed, so longer bonds may be left out.", "The remaining notes are on the crystal's structure and ground state.", "The measured crystal that matches it was made under high pressure, and may be only metastable at normal pressure.", "A real form can lie above another if it is made at high pressure or temperature. DFT can also misrank two forms, as r²SCAN puts rutile above anatase, and hcp Co above bcc."], "caution": "Some of these results are doubtful; see the notes after them.", "structure": {"cell": {"a": 6.776}, "sites": [["Zr", "12a", 0.375, 0, 0.25], ["N", "16c", 0.0647, 0.0647, 0.0647]], "relaxed_in": "r²SCAN", "starting_structure": "a measured one from the Crystallography Open Database"}, "values": {"host_band_gap_eV": 1.56, "stable_charges": [2, 0], "transition_levels": [{"charges": "+2/0", "above_valence_band_eV": 0.61, "below_conduction_band_eV": 0.95}], "formation_energy_with_fermi_level_at_valence_band_top_eV": {"+2": 4.4, "+1": 5.74, "0": 5.62}, "formation_energy_with_fermi_level_in_mid_gap_eV": 5.62, "growth_for_these_energies": {"chemical_potentials_from_elements_at_0_K_eV": {"P": -1.85, "N": 0.0}, "in_equilibrium_with": ["the phases into which the crystal would decompose, in its place", "solid Zr₄N₅ from OQMD", "solid ZrPN₃ from Alexandria"]}}, "ground_state": {"method": "r²SCAN", "program": "our DFT code", "energy_above_hull_meV_per_atom": 61, "magnetic_order": "none"}, "notes_on_the_results": {"notes": ["Charges from +2 to −2 were calculated, in a supercell of 56 atoms whose images lie 9.6 Å apart. There, at one mean-value k-point, away from Γ, VASP relaxed 14 defect structures with PBEsol, and then, with r²SCAN, the best at each charge that the defect held. A relaxation stops, often at its first step in the second functional, once it is predicted to gain under 4 meV more in the first or 8 meV in the second, and that gain is counted. One that runs out of steps may have up to 50 meV left. The size correction (after Kumagai and Oba) uses a static permittivity of 44.", "Aligned by the mean electrostatic potential, HSE06's valence-band top lies 0.44 eV below r²SCAN's, and its conduction-band bottom 0.12 eV above r²SCAN's, whose gap is 1.01 eV with the supercell's settings. Unless it is said below, a deep level stays put while those edges move, so its depth changes by that edge's shift.", "The level (+2/0) takes more than one electron at once (negative U), and there the charge +1 lies 0.73 eV higher.", "At a charge of 0, it has 6 Zr at 2.45 to 2.51 Å and 4 N at 2.65 to 2.89 Å, where N had 6 Zr at 2.22 to 2.49 Å and 4 N at 2.66 to 2.93 Å. At a charge of +2, it has 3 N at 1.79 to 2.83 Å and 4 Zr at 2.42 to 2.65 Å, where N had 6 Zr at 2.22 to 2.49 Å and 3 N at 2.66 Å (of which 2 Zr are now 2.52 to 2.64 Å away), and lies 0.4 Å off the site.", "By these energies the crystal can't form from N₂ at 1000 K and 1 bar (−1.03 eV for N), so, of the growths that its competing phases allow, the one that needs the least of that gas is taken, whether or not it is the best. These energies put the crystal 32 meV per atom above its competing phases of other formulas, so it is taken as level with them, which narrows the chemical potentials' range or fixes them.", "The remaining notes are on the crystal's structure and ground state.", "The crystal lies 61 meV per atom above another structure of this formula, one from the Materials Project in space group Pnma.", "At its size, the gap in r²SCAN is typically 20 to 40% too narrow, by our tests, and can be under half the real one."]}, "run_times": {"this_property": ["Our DFT code, r²SCAN single point (14 atoms, 4×4×4 k-mesh): 8 s on 4 vCPUs (AMD EPYC).", "Our DFT code, HSE06 single point with band energies (14 atoms, 5×5×5 k-mesh, bands at 1 k-point): 42 s on 16 vCPUs (AMD EPYC).", "Our DFT code, r²SCAN single point with band energies (14 atoms, 5×5×5 k-mesh, bands at 4 k-points): 7 s on 4 vCPUs (AMD EPYC).", "Our DFT code, r²SCAN DFPT Γ-point phonons, permittivity and Born charges with their ground state (14 atoms, 6×6×6 k-mesh, further k-points of its own for the field's response): 42 s on 16 vCPUs (AMD EPYC).", "pydefect, finite-size charge corrections, 15 runs: 2 to 3 s each on 4 vCPUs, summing to 32 s.", "Its runs, timed or not, include those on the perfect crystal, and any on an element, but not those behind its hull of competing phases."]}}